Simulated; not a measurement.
{"material": "amorphous SiO₂/largely crystalline HfO₂ with an oxide layer of 75% Ga and 25% La", "family": "dipole layers between amorphous silica and largely crystalline hafnia", "design": {"dopant": "Ga", "codopant": "La", "share": 25}, "added_cations_1e14_per_cm2": {"Ga": 5.44, "La": 1.81}, "method": "Learned potentials made this structure. NEP89 quenched the two films, and PET-MAD relaxed them, and then, with every mass set to 25 u, melted the middle of the stack at 5000 K, held it at 3200 K for 4.5 ps, cooled it to 1400 K in 9 ps and then to 100 K, and relaxed it. r²SCAN at 500 eV (PAW, Γ point, dipole correction) then relaxed it for up to 12 steps, towards 0.12 eV/Å. Atoms tagged 0 stayed where the potentials put them, and those tagged 2 moved as one body. The undoped stacks' and crystalline oxides' values were calculated beforehand in the DFT code, with the same PAW files. A threshold shift is the vacuum step of a blank, which is the same stack with a layer of HfO₂, less this stack's.", "check_against_measurements": "This method missed its check: for six elements, differences between mean shifts were 0.32 V off, where 0.25 was allowed and predicting no change gives 0.44. That supports a large change's direction, and not its size. The other quantities are unchecked. No measured shift was compared for Ga.", "limits": "There is no silicon channel, gate metal or fixed charge, and the layer was put at the interface by hand. The potentials have no explicit long-range electrostatics. PET-MAD's energies favour large dipoles more than r²SCAN's do, so it probably exaggerates differences between layers. The slab's free faces can set its gap. The melt's height is fixed by an assumed volume for each oxide, which the added thickness mostly repeats.", "note": "This is one small glass. Its step scatters from glass to glass by 0.6 to 1.2 V, depending on the layer, so only the mean of many is a prediction. A state's shares are as the DFT code divides it among the atoms, and another division would give other shares.", "zero_of_the_shifts": "The blank only adds HfO₂ to HfO₂, which should shift nothing, yet its vacuum step lies 0.26 ± 0.05 V from that of the stack with no layer, for an unknown cause. So the zero of these shifts is unsure by about that much, and those from the blank were mostly more negative than the measured ones. This layer's mean shift is negative from the blank and positive from the stack with no layer, so the calculation doesn't show which way it moves a threshold.", "threshold_shift_of_all_cells_V": {"mean": -0.151, "standard_error": 0.07, "cells": 128, "mean_from_the_stack_with_no_layer": 0.114}, "r2SCAN": {"vacuum_step_hafnia_less_silica_eV": -1.785, "slab_gap_eV": 4.407, "highest_filled_state_shares": {"O": 0.94, "Si": 0.01, "Hf": 0.0, "Ga": 0.05, "La": 0.0}, "lowest_empty_state_shares": {"O": 0.42, "Si": 0.0, "Hf": 0.55, "Ga": 0.01, "La": 0.02}, "threshold_shift_V": -0.037, "largest_force_left_eV_per_angstrom": 0.099, "dopants": {"Ga": {"effective_coordination_number": 3.98, "oxygen_bond_angstrom": 1.849, "share_of_its_oxygens_on_Si": 0.38, "share_of_its_oxygens_on_Hf": 0.5}, "La": {"effective_coordination_number": 5.49, "oxygen_bond_angstrom": 2.412, "share_of_its_oxygens_on_Si": 0.36, "share_of_its_oxygens_on_Hf": 0.73}}, "Si_O_Si_bridges": 42, "oxygens_on_one_Si": 12, "O_O_bonds": 0}, "structure_from_the_learned_potentials": {"cell_angstrom": [10.5, 10.5, 29.0], "elements": "O O Si O O O O O O Si Si Si Si O O Si O Si O O O Si Si O O Si O O Si O O O O Si O Si Si O O Si O O O O O O O O Si O O O Si O O O O Si Si Si Si O Si Si O O O O O Si O O Hf O O Hf O Hf Hf O O O Hf Hf O O Hf O Hf O Hf O O O Hf O Hf O O O O O Hf O O O O O O O O O O O O O O O O Hf O O Hf Hf O O O Hf O O Hf Hf O O O Hf O O Hf Hf O Hf Hf Hf Ga Ga O O O O O O Ga Ga O Ga La O O O O La Ga O", "tags": "11001001010010001110111011101010100111100110100101100101011000010011101021212121212121112222221211111221222211121111211111121122221122221221212211111111111111111111", "positions_angstrom": [[1.225, 4.14, 15.446], [4.41, 8.31, 10.023], [0.344, 5.976, 6.329], [9.718, 9.804, 5.518], [0.542, 3.134, 13.145], [4.152, 6.838, 8.016], [7.251, 0.693, 5.402], [9.814, 4.417, 11.073], [0.529, 8.757, 7.636], [5.852, 0.63, 10.988], [0.458, 9.596, 9.008], [3.5, 6.407, 6.589], [5.133, 4.03, 12.057], [6.832, 5.11, 6.879], [0.654, 3.058, 8.061], [5.507, 4.121, 6.747], [6.787, 10.344, 9.902], [0.02, 8.425, 10.989], [8.105, 5.576, 9.341], [6.113, 8.684, 8.022], [2.869, 2.346, 9.144], [4.338, 2.995, 9.509], [8.945, 5.742, 10.749], [4.323, 5.068, 6.132], [0.152, 8.791, 12.562], [5.44, 10.402, 15.856], [2.421, 1.984, 14.572], [5.189, 3.599, 8.256], [1.256, 2.062, 9.161], [5.562, 2.706, 5.876], [5.296, 5.338, 12.989], [8.28, 10.356, 7.605], [6.695, 1.041, 12.304], [6.818, 10.139, 8.288], [4.544, 0.043, 5.486], [0.978, 2.784, 14.657], [3.964, 2.449, 14.424], [4.587, 10.311, 11.581], [9.617, 9.357, 9.963], [5.759, 1.071, 6.039], [3.595, 9.379, 7.636], [4.406, 2.826, 12.937], [5.226, 1.838, 10.153], [9.48, 6.137, 7.259], [0.105, 1.695, 15.542], [8.721, 3.647, 7.609], [3.735, 7.748, 5.627], [1.409, 8.867, 10.151], [0.486, 8.895, 6.002], [0.716, 2.278, 10.67], [10.082, 6.901, 10.708], [1.92, 6.02, 6.807], [4.563, 8.34, 8.44], [8.918, 2.207, 12.096], [1.916, 9.595, 5.557], [4.257, 4.148, 10.684], [0.292, 7.362, 5.433], [4.456, 8.703, 11.583], [7.42, 2.455, 12.65], [8.717, 0.44, 6.134], [3.476, 9.358, 6.008], [0.119, 4.393, 5.85], [10.071, 3.192, 6.844], [10.25, 3.021, 11.737], [9.642, 1.796, 6.132], [0.574, 0.648, 8.632], [3.225, 8.141, 12.414], [4.844, 9.079, 15.211], [4.758, 1.201, 15.173], [8.234, 5.179, 7.746], [5.823, 8.144, 12.275], [5.866, 0.78, 7.635], [6.637, 5.842, 22.072], [8.268, 5.608, 17.976], [4.888, 6.956, 21.78], [6.602, 6.806, 18.329], [6.636, 4.47, 23.544], [4.953, 4.118, 19.488], [1.39, 3.179, 23.172], [3.227, 3.1, 19.416], [3.139, 4.47, 23.542], [6.534, 0.307, 19.913], [8.388, 8.429, 23.167], [1.395, 9.503, 19.389], [1.391, 9.684, 21.585], [4.838, 7.967, 17.789], [8.412, 4.22, 19.494], [10.102, 5.568, 19.882], [3.137, 5.842, 22.069], [3.137, 9.72, 23.543], [10.138, 0.596, 22.067], [10.138, 4.472, 23.544], [3.138, 2.029, 23.598], [6.638, 7.279, 23.596], [3.06, 6.784, 18.343], [1.389, 4.434, 21.588], [10.17, 6.786, 18.144], [3.044, 6.586, 16.214], [6.07, 6.466, 15.441], [5.179, 0.135, 17.546], [4.194, 3.639, 15.473], [8.386, 4.434, 21.589], [8.388, 3.178, 23.171], [10.017, 8.319, 19.539], [10.138, 2.031, 23.596], [3.137, 7.278, 23.594], [4.888, 1.707, 21.781], [10.138, 7.282, 23.595], [5.355, 2.835, 17.75], [10.232, 0.357, 19.895], [6.597, 8.299, 19.684], [8.386, 9.684, 21.583], [2.074, 9.713, 14.817], [1.093, 0.192, 17.641], [8.439, 0.317, 18.047], [8.349, 2.845, 17.828], [8.387, 6.958, 21.78], [3.159, 5.544, 19.95], [6.658, 5.584, 19.966], [6.797, 1.589, 18.373], [8.146, 7.776, 14.46], [3.16, 0.278, 19.677], [10.095, 1.668, 18.237], [6.638, 0.593, 22.071], [10.073, 3.027, 19.767], [5.003, 5.486, 17.997], [10.137, 9.722, 23.537], [1.389, 8.429, 23.168], [4.888, 9.68, 21.586], [1.389, 1.71, 21.781], [8.361, 9.415, 19.47], [1.399, 4.113, 19.476], [4.889, 4.432, 21.586], [6.639, 2.029, 23.597], [6.638, 9.72, 23.542], [4.888, 8.426, 23.17], [1.108, 6.952, 14.035], [8.388, 1.71, 21.78], [3.138, 0.593, 22.072], [6.678, 6.784, 13.282], [1.388, 6.959, 21.779], [4.802, 9.467, 19.411], [10.137, 5.844, 22.072], [4.889, 3.178, 23.169], [1.852, 8.605, 13.419], [8.106, 9.034, 15.929], [8.123, 8.163, 17.605], [6.652, 3.556, 11.707], [9.879, 9.278, 15.557], [6.721, 3.01, 19.842], [1.38, 5.525, 18.037], [1.188, 2.832, 17.905], [1.44, 5.898, 15.551], [0.753, 10.451, 15.74], [10.26, 6.567, 16.14], [9.984, 7.654, 14.558], [3.167, 1.838, 17.443], [7.296, 2.979, 14.174], [7.04, 10.476, 15.758], [1.417, 8.009, 18.007], [3.179, 8.288, 19.742], [6.344, 4.127, 15.844], [4.597, 7.447, 15.875], [7.991, 6.112, 12.01]]}, "structure_after_r2SCAN": {"cell_angstrom": [10.5, 10.5, 29.0], "elements": "O O Si O O O O O O Si Si Si Si O O Si O Si O O O Si Si O O Si O O Si O O O O Si O Si Si O O Si O O O O O O O O Si O O O Si O O O O Si Si Si Si O Si Si O O O O O Si O O Hf O O Hf O Hf Hf O O O Hf Hf O O Hf O Hf O Hf O O O Hf O Hf O O O O O Hf O O O O O O O O O O O O O O O O Hf O O Hf Hf O O O Hf O O Hf Hf O O O Hf O O Hf Hf O Hf Hf Hf Ga Ga O O O O O O Ga Ga O Ga La O O O O La Ga O", "tags": "11001001010010001110111011101010100111100110100101100101011000010011101021212121212121112222221211111221222211121111211111121122221122221221212211111111111111111111", "positions_angstrom": [[1.151, 4.079, 15.296], [4.353, 8.323, 10.0], [0.344, 5.976, 6.329], [9.718, 9.804, 5.518], [0.343, 3.145, 13.058], [4.152, 6.838, 8.016], [7.251, 0.693, 5.402], [9.814, 4.355, 10.889], [0.529, 8.757, 7.636], [5.808, 0.6, 10.975], [0.458, 9.596, 9.008], [3.5, 6.407, 6.589], [5.147, 3.99, 11.982], [6.832, 5.11, 6.879], [0.654, 3.058, 8.061], [5.507, 4.121, 6.747], [6.764, 10.333, 9.901], [-0.016, 8.395, 10.94], [8.059, 5.597, 9.32], [6.113, 8.684, 8.022], [2.882, 2.342, 9.073], [4.33, 2.988, 9.48], [8.951, 5.698, 10.688], [4.323, 5.068, 6.132], [0.117, 8.763, 12.518], [5.425, 10.345, 15.538], [2.282, 1.904, 14.311], [5.189, 3.599, 8.256], [1.283, 2.052, 9.125], [5.562, 2.706, 5.876], [5.355, 5.222, 13.025], [8.28, 10.356, 7.605], [6.656, 1.005, 12.284], [6.818, 10.139, 8.288], [4.544, 0.043, 5.486], [0.867, 2.74, 14.514], [3.83, 2.369, 14.218], [4.573, 10.261, 11.612], [9.595, 9.338, 9.927], [5.759, 1.071, 6.039], [3.595, 9.379, 7.636], [4.37, 2.772, 12.775], [5.153, 1.798, 10.15], [9.48, 6.137, 7.259], [0.022, 1.633, 15.411], [8.721, 3.647, 7.609], [3.735, 7.748, 5.627], [1.392, 8.859, 10.157], [0.486, 8.895, 6.002], [0.798, 2.246, 10.652], [10.07, 6.871, 10.671], [1.92, 6.02, 6.807], [4.563, 8.34, 8.44], [8.88, 2.103, 11.832], [1.916, 9.595, 5.557], [4.266, 4.173, 10.627], [0.292, 7.362, 5.433], [4.499, 8.653, 11.553], [7.443, 2.402, 12.516], [8.717, 0.44, 6.134], [3.476, 9.358, 6.008], [0.119, 4.393, 5.85], [10.071, 3.192, 6.844], [10.207, 2.969, 11.591], [9.642, 1.796, 6.132], [0.574, 0.648, 8.632], [3.336, 7.998, 12.411], [4.895, 9.006, 14.863], [4.649, 1.119, 14.917], [8.234, 5.179, 7.746], [5.912, 8.067, 12.093], [5.866, 0.78, 7.635], [6.618, 5.764, 21.72], [8.246, 5.535, 17.624], [4.869, 6.877, 21.43], [6.581, 6.728, 17.93], [6.616, 4.391, 23.193], [4.945, 4.043, 19.149], [1.37, 3.1, 22.821], [3.214, 3.034, 19.133], [3.12, 4.391, 23.191], [6.531, 0.224, 19.57], [8.369, 8.35, 22.816], [1.362, 9.413, 19.066], [1.371, 9.606, 21.234], [4.777, 7.909, 17.47], [8.386, 4.15, 19.141], [10.079, 5.496, 19.538], [3.117, 5.764, 21.718], [3.118, 9.641, 23.192], [10.119, 0.517, 21.716], [10.118, 4.394, 23.193], [3.119, 1.95, 23.247], [6.619, 7.2, 23.245], [3.023, 6.713, 18.018], [1.37, 4.355, 21.237], [10.128, 6.728, 17.811], [3.023, 6.534, 15.888], [6.139, 6.484, 15.361], [5.176, 0.028, 17.223], [4.037, 3.535, 15.289], [8.367, 4.355, 21.238], [8.369, 3.1, 22.82], [9.99, 8.245, 19.216], [10.119, 1.952, 23.245], [3.118, 7.2, 23.243], [4.869, 1.629, 21.43], [10.119, 7.203, 23.244], [5.334, 2.752, 17.456], [10.203, 0.284, 19.552], [6.573, 8.207, 19.318], [8.367, 9.605, 21.232], [2.118, 9.627, 14.65], [1.101, 0.112, 17.356], [8.432, 0.232, 17.691], [8.323, 2.777, 17.495], [8.368, 6.88, 21.429], [3.128, 5.469, 19.61], [6.634, 5.51, 19.6], [6.794, 1.518, 18.038], [8.14, 7.816, 14.214], [3.155, 0.2, 19.347], [10.078, 1.61, 17.878], [6.618, 0.514, 21.72], [10.043, 2.958, 19.419], [4.961, 5.409, 17.663], [10.118, 9.643, 23.186], [1.37, 8.35, 22.817], [4.868, 9.602, 21.236], [1.37, 1.632, 21.43], [8.334, 9.341, 19.122], [1.375, 4.045, 19.135], [4.87, 4.353, 21.235], [6.619, 1.95, 23.246], [6.619, 9.641, 23.192], [4.869, 8.348, 22.819], [1.107, 6.844, 13.762], [8.368, 1.631, 21.429], [3.118, 0.514, 21.721], [6.717, 6.75, 13.181], [1.368, 6.88, 21.428], [4.787, 9.364, 19.079], [10.118, 5.766, 21.721], [4.87, 3.099, 22.818], [1.894, 8.491, 13.284], [8.12, 9.075, 15.661], [8.121, 8.109, 17.283], [6.65, 3.506, 11.598], [9.89, 9.248, 15.291], [6.716, 2.922, 19.52], [1.348, 5.46, 17.689], [1.198, 2.748, 17.614], [1.394, 5.83, 15.296], [0.76, 10.395, 15.485], [10.208, 6.533, 15.818], [9.986, 7.652, 14.242], [3.167, 1.701, 17.231], [7.41, 2.932, 14.032], [7.019, 10.489, 15.433], [1.387, 7.939, 17.68], [3.154, 8.202, 19.425], [6.229, 4.082, 15.551], [4.563, 7.415, 15.586], [8.036, 5.99, 11.991]]}, "run_times": ["melt and quench of 2 cells with the learned potential PET-MAD, 64 runs (164 atoms): 2,254 to 5,695 s each on 4 vCPUs (AMD EPYC, Intel Xeon).", "r²SCAN relaxation, 128 runs (164 atoms): 129 to 1,368 s each on 16 vCPUs (AMD EPYC, Intel Xeon).", "HSE06 single point, 4 runs (164 atoms): 398 to 776 s each on 16 vCPUs (AMD EPYC)."]}